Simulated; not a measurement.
{"material": "Nb3B4", "structure_type": "space group Immm", "space_group": "Immm (71)", "method": "Plane-wave PAW DFT, on a perfect, fully ordered crystal. r²SCAN, PBEsol and RPBE each relaxed it at 0 K within its space group, and searched its primitive cell for a lower electronic or magnetic state. Each keeps its own lattice. The main method is r²SCAN, whose lattice and moments any further method takes, with no such search. Spin–orbit coupling is left out unless it's named. The linearised Boltzmann equation was solved with harmonic phonons and their couplings from density-functional perturbation theory. It leaves out thermal expansion, anharmonicity, defects, and scattering by other electrons or by spins. A mean resistivity is that of the mean conductivity. A mean free path is the Fermi surface's ρλ over the resistivity, unless it's weighted by the current.", "lab_check": "This method missed its lab check. At room temperature the main method differed from the measured phonon-limited resistivities of 10 compounds by a factor of 1.6 on average (7 too low). Studies of one compound can differ by 70%. It differed from 16 less certain values, most of which include defects' resistance, by a factor of 1.9 on average (15 too low).", "conventional_cell_by_method": {"r²SCAN": {"a_A": 3.1442, "b_A": 3.3039, "c_A": 14.0933}, "PBEsol": {"a_A": 3.1309, "b_A": 3.2798, "c_A": 14.0311}, "RPBE": {"a_A": 3.1631, "b_A": 3.3248, "c_A": 14.1851}}, "primitive_cell_in_r²SCAN": {"vectors_A": [[-1.5721, 1.6519, 7.0466], [1.5721, -1.6519, 7.0466], [1.5721, 1.6519, -7.0466]], "fractional_sites": [["Nb", 0.0, 0.0, 0.0], ["Nb", 0.1849, 0.6849, 0.5], ["Nb", 0.8151, 0.3151, 0.5], ["B", 0.4358, 0.4358, 0.0], ["B", 0.5642, 0.5642, 0.0], ["B", 0.3677, 0.8677, 0.5], ["B", 0.6323, 0.1323, 0.5]]}, "by_method": {"r²SCAN": {"resistivity_uohm_cm": {"295 K": {"along a": 7.84, "along b": 10.3, "along c": 11.3, "mean": 9.58}, "373 K": {"along a": 10.9, "along b": 14.3, "along c": 15.6, "mean": 13.3}, "673 K": {"along a": 22.3, "along b": 29.0, "along c": 31.7, "mean": 27.0}}, "at_295_K": {"mean_free_path_nm": {"along a": 11.2, "along b": 10.5, "along c": 11.1}, "current_weighted_mean_free_path_nm": {"along a": 11.9, "along b": 11.4, "along c": 11.8}}, "on_the_0_K_Fermi_surface": {"electron_phonon_coupling": 0.348, "transport_coupling": {"along a": 0.341, "along b": 0.366, "along c": 0.365}, "log_mean_phonon_meV": 35.8, "squared_plasma_energy_eV2": {"along a": 39.9, "along b": 32.5, "along c": 29.5}}}, "PBEsol": {"resistivity_uohm_cm": {"295 K": {"along a": 7.24, "along b": 9.35, "along c": 10.3, "mean": 8.76}, "373 K": {"along a": 10.0, "along b": 13.0, "along c": 14.3, "mean": 12.2}, "673 K": {"along a": 20.6, "along b": 26.5, "along c": 29.1, "mean": 24.9}}, "at_295_K": {"mean_free_path_nm": {"along a": 11.9, "along b": 11.3, "along c": 11.8}, "current_weighted_mean_free_path_nm": {"along a": 12.6, "along b": 12.2, "along c": 12.6}}, "on_the_0_K_Fermi_surface": {"electron_phonon_coupling": 0.319, "transport_coupling": {"along a": 0.313, "along b": 0.333, "along c": 0.335}, "log_mean_phonon_meV": 36.3, "squared_plasma_energy_eV2": {"along a": 39.5, "along b": 32.5, "along c": 29.7}}}, "RPBE": {"resistivity_uohm_cm": {"295 K": {"along a": 8.29, "along b": 10.9, "along c": 11.8, "mean": 10.1}, "373 K": {"along a": 11.4, "along b": 14.9, "along c": 16.3, "mean": 13.9}, "673 K": {"along a": 23.2, "along b": 30.1, "along c": 32.8, "mean": 28.1}}, "at_295_K": {"mean_free_path_nm": {"along a": 10.6, "along b": 10.0, "along c": 10.6}, "current_weighted_mean_free_path_nm": {"along a": 11.3, "along b": 10.9, "along c": 11.2}}, "on_the_0_K_Fermi_surface": {"electron_phonon_coupling": 0.335, "transport_coupling": {"along a": 0.329, "along b": 0.352, "along c": 0.352}, "log_mean_phonon_meV": 34.6, "squared_plasma_energy_eV2": {"along a": 37.0, "along b": 30.2, "along c": 27.7}}}, "r²SCAN with spin–orbit coupling": {"resistivity_uohm_cm": {"295 K": {"along a": 8.0, "along b": 10.5, "along c": 11.5, "mean": 9.77}, "373 K": {"along a": 11.1, "along b": 14.6, "along c": 15.9, "mean": 13.5}, "673 K": {"along a": 22.7, "along b": 29.6, "along c": 32.3, "mean": 27.6}}, "at_295_K": {"mean_free_path_nm": {"along a": 11.0, "along b": 10.4, "along c": 11.0}, "current_weighted_mean_free_path_nm": {"along a": 11.7, "along b": 11.3, "along c": 11.7}}, "on_the_0_K_Fermi_surface": {"electron_phonon_coupling": 0.349, "transport_coupling": {"along a": 0.342, "along b": 0.367, "along c": 0.366}, "log_mean_phonon_meV": 35.8, "squared_plasma_energy_eV2": {"along a": 39.3, "along b": 32.0, "along c": 29.1}}}}, "mean_resistivity_at_295_K": {"range_across_methods_as_percent_of_their_mean": 14.0, "over_copper's_in_the_same_functional": {"r²SCAN": 5.78, "PBEsol": 5.4, "RPBE": 5.41, "r²SCAN with spin–orbit coupling": 5.89}}, "convergence_in_r²SCAN_at_295_K": {"meshes": {"electrons": [25, 25, 25], "phonons": [5, 5, 5], "scattering": [20, 20, 20]}, "compared_with": "only a scattering mesh of half the divisions", "largest_change_of_the_resistivity_along_an_axis_percent": 0.4}, "run_times": ["relaxation of the crystal, with no result as it ran out of memory, 3 runs: 218 to 459 s each on 32 vCPUs (AMD EPYC, AMD EPYC 9755).", "r²SCAN relaxation of the crystal, with a search for lower electronic states, in the DFT code (7 atoms): 88 s on one H100.", "PBEsol relaxation of the crystal, with a search for lower electronic states, in the DFT code (7 atoms): 81 s on one H100.", "RPBE relaxation of the crystal, with a search for lower electronic states, in the DFT code (7 atoms): 94 s on one H100.", "r²SCAN phonons and phonon-limited resistivity, in the DFT code, 2 runs (7 atoms): 12,308 to 17,169 s each on 32 vCPUs (Intel Xeon).", "PBEsol phonons and phonon-limited resistivity, in the DFT code (7 atoms): 5,047 s on 32 vCPUs (Intel Xeon).", "RPBE phonons and phonon-limited resistivity, in the DFT code, 2 runs (7 atoms): 206 to 217 s each on one H100.", "r²SCAN with spin–orbit coupling phonons and phonon-limited resistivity, in the DFT code, in which at least one calculation stopped for want of memory, 2 runs: 39,483 to 40,321 s each on 32 vCPUs (AMD EPYC).", "r²SCAN with spin–orbit coupling phonons and phonon-limited resistivity, in the DFT code, 2 runs (7 atoms): 4,249 to 4,519 s each on one H100.", "PBEsol phonons and phonon-limited resistivity, in the DFT code (7 atoms): 222 s on one H100."]}